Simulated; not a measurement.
{"formula": "Y3Sc4", "space_group": "Immm", "property": "relaxed structure and formation energy", "method": {"name": "r²SCAN", "program": "dft", "known_error": "On alloys and other crystals with few anions or none in our tests, it missed measured formation enthalpies by 0.05 eV per atom and volumes by 1.5% on average. Its competing phases and elements may have used any of our builds. Put on one zero, their energies agreed within 0.13 meV per atom in nine of ten, but about one magnetic run in fifty ended in another state."}, "notes": ["A learned potential took the relaxation's first steps, and DFT finished it. No distortion of lower symmetry was looked for, except any that an order of spins or orbitals brings, so the crystal may be unstable against one.", "The hull is built from a list of measured and predicted phases of these elements, in the same method. Most of those were relaxed by a learned potential and then loosely by DFT, which in a few left the potential's cell as it was.", "In our tests the cohesive energies of 22 transition metals missed by 0.4 eV per atom on average, and a compound carries its elements' errors in proportion.", "The states at the Fermi level are averaged over about 0.1 eV.", "A label such as Y1 counts that element's sites, in the structure's order.", "The formation energy is relative to hcp Y (ferromagnetic in r²SCAN, unlike the real metal; the moments lower that metal by about 40 meV per Y atom) and hcp Sc (ferromagnetic in r²SCAN, unlike the real metal; the moments lower that metal by about 40 meV per Sc atom).", "Our list of phases has no other structure of this formula, so none was compared."], "caution": "Some of these results are doubtful; see the notes after them.", "structure": {"cell": {"a": 3.48, "b": 4.666, "c": 24.693}, "sites": [["Y", "2a", 0, 0, 0], ["Y", "4i", 0, 0, 0.1445], ["Sc", "4i", 0, 0, 0.2817], ["Sc", "4i", 0, 0, 0.4281]], "relaxed_in": "r²SCAN", "before_relaxation": {"source": "a calculated one from the Alexandria database", "space_group": "Immm", "cell": {"a": 3.433, "b": 4.705, "c": 24.002}, "sites": [["Y", "2a", 0, 0, 0], ["Y", "4i", 0, 0, 0.1442], ["Sc", "4i", 0, 0, 0.2832], ["Sc", "4i", 0, 0, 0.4274]]}}, "values": {"formation_energy_eV_per_atom": 0.098, "energy_above_hull_meV_per_atom": 98, "cohesive_energy_eV_per_atom": 3.97, "band_gap_eV": 0.0, "states_at_fermi_level_per_eV_per_atom": 1.09, "unenhanced_sommerfeld_coefficient_mJ_per_K2_per_mol_of_atoms": 2.56, "density_g_per_cm3": 3.7, "volume_Å3_per_atom": 28.64, "magnetic_order": "antiferromagnetic", "kind_of_order_is_decided_in_this_method": true, "net_moment_μB_per_formula_unit": 0.0, "dimensions_of_bonding": 3, "is_polar": false, "nearest_neighbours_Å": {"Sc–Sc": 3.3, "Y–Sc": 3.39}, "neighbours": {"Y1": "8 Sc at 3.41 Å and 4 Y (2 at 3.48 and 2 at 3.57 Å) [cuboctahedron]", "Y2": "9 Sc (1 at 3.39, 4 at 3.42 and 4 at 3.43 Å) and 3 Y (2 at 3.48 and 1 at 3.57 Å) [cuboctahedron]", "Sc1": "7 Sc (4 at 3.30, 2 at 3.48 and 1 at 3.62 Å) and 5 Y (1 at 3.39 and 4 at 3.43 Å) [cuboctahedron]", "Sc2": "8 Y (4 at 3.41 and 4 at 3.42 Å) and 4 Sc (2 at 3.48, 1 at 3.55 and 1 at 3.62 Å) [cuboctahedron]"}, "lowest_mixture_of_other_formulas": [{"formula": "Sc", "share_of_atoms": 0.571}, {"formula": "Y", "share_of_atoms": 0.429}], "energy_above_that_mixture_meV_per_atom": 98}, "notes_on_the_results": {"notes": ["DFT often gives a metal weak moments that the real one lacks, so this one's may not be real."]}, "run_times": {"relaxation_and_ground_state": ["The learned potential PET-MAD, first guess at the structure, which DFT may not use (7 atoms): 17 s on 4 vCPUs (AMD EPYC).", "r²SCAN single point, 3 runs (7 atoms, spin-polarised): from 60 s (336 k-points, light settings) to 3.2 min (49 k-points) on 4 vCPUs (AMD EPYC), summing to 5.4 min.", "r²SCAN single point, 5 runs (spin-polarised, light settings): from 27 s (7 atoms, 392 k-points) to 3.6 min (14 atoms, 120 k-points) on 16 vCPUs (AMD EPYC), summing to 11 min.", "r²SCAN relaxation, 3 runs (spin-polarised, 6 steps): from 32 s (7 atoms, 192 k-points) to 98 s (14 atoms, 144 k-points) on 16 vCPUs (AMD EPYC), summing to 2.9 min.", "r²SCAN single point, 17 runs (7 atoms, light settings): from 12 s (240 k-points) to 84 s (240 k-points, spin-polarised) on 4 vCPUs (AMD EPYC), summing to 14 min.", "r²SCAN single point, 21 runs (spin-polarised): from 17 s (7 atoms, 392 k-points, light settings) to 2.0 min (14 atoms, 120 k-points, light settings) on 16 vCPUs (AMD EPYC), summing to 16 min.", "r²SCAN single point with band energies (14 atoms, 324 k-points, bands at 172 k-points, spin-polarised): 1.8 min on 16 vCPUs (AMD EPYC).", "Together these used 10 vCPU-hours."]}}